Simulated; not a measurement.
{"formula": "C20H4F10O6", "space_group": "P2_1/c", "property": "point defect", "of": {"defect": "C vacancy", "site": ["C", "4e", 0.3313, 0.6954, 0.4229]}, "method": {"name": "r²SCAN+rVV10 supercell at one k-point, searched from several starting structures in PBEsol, corrected for its size, and set against HSE06's band edges", "program": "VASP 6.6.1, with our DFT code for the band edges and the permittivity, and pydefect 0.10.1 for the correction"}, "notes": ["Charges from +2 to −2 were calculated, in a supercell of 160 atoms whose images lie 11.6 Å apart. There, at one mean-value k-point, away from Γ, VASP relaxed 16 defect structures with PBEsol, and then, with r²SCAN+rVV10, the best at each charge that the defect held. A relaxation stops, often at its first step in the second functional, once it is predicted to gain under 4 meV more in the first or 8 meV in the second, and that gain is counted. One that runs out of steps may have up to 50 meV left. The size correction (after Kumagai and Oba) uses a static permittivity of 2.4 to 3.2 by axis. Of three sites it is on the one that is lowest at a charge of 0, by 0.71 and 0.72 eV in PBEsol. Its other charges were started only there, and on another site its levels may differ. Of the ten sites that C has, only three were calculated.", "The remaining notes are on the crystal's structure and ground state.", "In a crystal of molecules, the gap in r²SCAN+rVV10 was typically 35 to 45% narrower than by G₀W₀ in our tests."], "caution": "Some of these results are doubtful; see the notes after them.", "values": {"host_band_gap_eV": 4.66, "stable_charges": [0, -1], "transition_levels": [{"charges": "0/-1", "above_valence_band_eV": 3.5, "below_conduction_band_eV": 1.16}], "formation_energy_with_fermi_level_at_valence_band_top_eV": {"0": -0.05, "-1": 3.45}, "formation_energy_with_fermi_level_in_mid_gap_eV": -0.05, "growth_for_these_energies": {"favours_the_defect": "most", "chemical_potentials_from_elements_at_0_K_eV": {"C": 0.0}, "in_equilibrium_with": ["the phases into which the crystal would decompose, in its place", "elemental C"]}, "unpaired_electrons": {"0": 0, "-1": 1}, "capture_of_a_carrier": {"charge_before": -1, "captures": "hole", "zero_phonon_line_eV": 3.5, "relaxation_energy_eV": 1.82, "mean_phonon_energy_meV": 65, "huang_rhys_factor": null, "classical_barrier_to_nonradiative_capture_eV": 0.39, "emission_peak_if_radiative_eV": 1.68, "emission_width_at_300_K_eV": 0.88}}, "structure": {"cell": {"a": 5.846, "b": 9.977, "c": 16.893, "beta": 108.88}, "sites": [["C", "4e", 0.0089, 0.187, 0.381], ["C", "4e", 0.0348, 0.0758, 0.3355], ["C", "4e", 0.1468, 0.1993, 0.8831], ["C", "4e", 0.2023, 0.0779, 0.2932], ["C", "4e", 0.3144, 0.1983, 0.8411], ["C", "4e", 0.3433, 0.1906, 0.2957], ["C", "4e", 0.3313, 0.6954, 0.4229], ["C", "4e", 0.409, 0.6732, 0.9564], ["C", "4e", 0.4746, 0.1878, 0.1784], ["C", "4e", 0.4674, 0.5618, 0.984], ["H", "4e", 0.1483, 0.6741, 0.4228], ["H", "4e", 0.4552, 0.6175, 0.4574], ["O", "4e", 0.2757, 0.1854, 0.1282], ["O", "4e", 0.3141, 0.6881, 0.3353], ["O", "4e", 0.4704, 0.6908, 0.2369], ["F", "4e", 0.0997, 0.0327, 0.6674], ["F", "4e", 0.1219, 0.0927, 0.9272], ["F", "4e", 0.1469, 0.6847, 0.0768], ["F", "4e", 0.2314, 0.5305, 0.7515], ["F", "4e", 0.4558, 0.0914, 0.8471]], "relaxed_in": "r²SCAN+rVV10", "starting_structure": "a measured one from the Crystallography Open Database"}, "ground_state": {"method": "r²SCAN+rVV10", "program": "our DFT code", "energy_above_hull_meV_per_atom": 429, "magnetic_order": "none"}, "notes_on_the_results": {"notes": ["Aligned by the mean electrostatic potential, HSE06's valence-band top lies 0.49 eV below r²SCAN+rVV10's, and its conduction-band bottom 0.49 eV above r²SCAN+rVV10's, whose gap is 3.68 eV with the supercell's settings. Unless it is said below, a deep level stays put while those edges move, so its depth changes by that edge's shift.", "At a charge of 0, one H atom nearby moves 1.6 Å, into the empty site, and then has 1 O at 0.98 Å, while one other H atom moves 1.0 Å, and 4 atoms have between them formed 1 H–O bond of 0.98 Å and 1 C–H bond of 1.07 Å. At a charge of −1, with one unpaired electron and 65% of the atoms' spin on two C, one H atom nearby moves 2.1 Å, into the empty site, and then has 1 C at 1.09 Å, while one other H atom moves 1.4 Å, and 3 atoms have between them formed 2 C–H bonds of 1.09 Å.", "These energies put the crystal 429 meV per atom above its competing phases of other formulas, so it is taken as level with them, which narrows the chemical potentials' range or fixes them.", "At a charge of −1 the defect can capture a hole from the valence-band top, which frees 3.50 eV. The atoms then move, by 6.3 amu^½ Å in mass-weighted distance, and give 1.82 eV to phonons, so the emission peaks at 1.68 eV. Of that relaxation, 0.06 eV is the correction for the cell's size, mostly for the ions' polarisation beyond it. The motion and its forces are only those within the cell. By the forces that set off that motion, the phonons' mean energy is 65 meV, and so the Huang–Rhys factor is 28. That makes the band 0.81 eV wide at half its height in the cold, and 0.88 eV at 300 K. The two states' parabolas cross 0.39 eV up, which is the classical barrier to capture without light. Any error in HSE06's gap passes into these energies. Stiff modes rule the phonons' mean energy, and far softer ones the atoms' motion, so that Huang–Rhys factor can't be trusted. The hole is taken from its band's edge, though by this method it first traps itself in this crystal, by perhaps 0.24 eV, which would lower the zero-phonon line by as much. In our tests in GaN, this method's emission peaks were 0.15 to 0.9 eV too low.", "With the Fermi level at the valence-band top, the formation energy is 9.53 eV at a charge of −2. By these runs that charge is never stable, and in a larger cell the defect may not keep it.", "F₂, H₂ and O₂ are taken as no richer than at 1000 K and 1 bar, and all else is at 0 K. With the Fermi level less than 1.21 eV below the conduction-band bottom its energy is below zero, so it would form until it had pushed the Fermi level back. No growth is in equilibrium with so unstable a crystal. Its own atoms' chemical potentials are on average 0.43 eV higher than those that are used, and one element's may be many times that, which would shift the formation energies, but not the levels. When neutral it costs about nothing, so it mixes freely with the host.", "Only the nearest neighbours are listed, so longer bonds may be left out. HSE06 often makes so wide a gap too narrow, by a few tenths of an eV or, in the widest, by over 2 eV, so levels may lie further from one edge or both than is given, and one just inside the true gap may be missed. The edges' error also passes into the formation energies of charged states, and of those with a shallow or localised carrier.", "The remaining notes are on the crystal's structure and ground state.", "Its volume ends 5% smaller than in the measured structure from which it began. The calculation leaves out thermal and zero-point expansion."], "on_the_method": {"known_error": "This sort of defect wasn't checked systematically, but donors' levels deeper than 0.1 eV were 0.4 eV from measured ones on average, and anion vacancies' 0.6 eV; formation energies were 0.5 eV off for Schottky and Frenkel pairs, nearly all in halides, and a like calculation of neutral oxygen vacancies was 0.8 eV off."}}, "run_times": {"this_property": ["Our DFT code, r²SCAN single point, 2 runs (80 atoms): 10 s (12 k-points) and 39 s (48 k-points) on 16 vCPUs (Intel Xeon).", "Our DFT code, r²SCAN single point with band energies, 3 runs (80 atoms): from 29 s (12 k-points, bands at 20 k-points) to 36 s (12 k-points, bands at 46 k-points) on 16 vCPUs (Intel Xeon), summing to 94 s.", "Our DFT code, HSE06 single point with band energies (80 atoms, 6 k-points, bands at 1 k-point): 3.0 min on 32 vCPUs (Intel Xeon).", "Our DFT code, r²SCAN DFPT Γ-point phonons, permittivity and Born charges with their ground state (80 atoms, 12 k-points, further k-points of its own for the field's response): 7.8 min on 16 vCPUs (Intel Xeon).", "pydefect, finite-size charge corrections, 14 runs: 2 to 4 s each on 4 vCPUs (AMD EPYC), summing to 36 s.", "Its runs, timed or not, include those on the perfect crystal, and any on an element, but not those behind its hull of competing phases."]}}